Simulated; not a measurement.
{"formula": "Y12Mn5C15", "space_group": "P-62m", "property": "Bader charges", "method": {"name": "r²SCAN, with Bader's analysis of the density", "program": "our DFT code", "known_error": "In our tests on over 100 crystals, our DFT code's and VASP's mean charges of an element differed by 0.01 e in the median, and by about 0.3 e at most, in perchlorates, where our DFT code's match a calculation with all the electrons."}, "notes": ["Sites are numbered by element in the order of the structure's list, and are given only where an element's atoms differ by 0.05 e or more.", "A Bader charge is not an oxidation state: in a salt it's usually smaller, and in an alloy it also counts how the atoms share the space.", "Our own script averages the atoms' charges, and gives any maximum of the density on a bond between two like atoms of a non-metal or metalloid to those atoms.", "Electrons between the atoms, as in an electride, count as an atom's unless the density has a maximum there.", "The remaining notes are on the crystal's structure and ground state.", "r²SCAN can give a metal moments that are too large, or that the real one lacks, and can choose the wrong order."], "values": {"mean_charges_e": {"Y": 1.77, "Mn": 0.4, "C": -1.55}, "charges_of_unlike_sites_e": {"Y1": 1.72, "Y2": 1.88, "Y3": 1.74, "Mn1": 0.44, "Mn2": 0.37, "C1": -1.89, "C2": -1.16, "C3": -1.17, "C4": -1.77}, "mean_basin_volumes_Å3": {"Y": 14.9, "Mn": 15.2, "C": 15.3}}, "structure": {"cell": {"a": 10.496, "c": 5.066}, "sites": [["Y", "3f", 0.2071, 0, 0], ["Y", "3f", 0.5714, 0, 0], ["Y", "6k", 0.1854, 0.455, 0.5], ["Mn", "2c", "1/3", "2/3", 0], ["Mn", "3g", 0.8462, 0, 0.5], ["C", "3g", 0.205, 0, 0.5], ["C", "3g", 0.5453, 0, 0.5], ["C", "3g", 0.6731, 0, 0.5], ["C", "6j", 0.1976, 0.4784, 0]], "relaxed_in": "r²SCAN", "starting_structure": "a calculated one from the Materials Project"}, "ground_state": {"method": "r²SCAN", "program": "our DFT code", "energy_above_hull_meV_per_atom": 0, "magnetic_order": "ferrimagnetic"}, "run_times": {"this_property": ["Our DFT code, r²SCAN single point with Bader charges (32 atoms, 250 k-points, spin-polarised): 2.6 min on 16 vCPUs (AMD EPYC)."]}}